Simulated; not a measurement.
{"title": "The resistivity that dilute Mg adds to RuAl", "method": "Plane-wave PAW DFT in our DFT code, at 570 eV with a Fermi–Dirac smearing of 0.1 eV. In a small cell of 64 sites, r²SCAN relaxed each defect from one or more shaken starts with no symmetry, and the lowest end was searched for lower electronic and magnetic states in each functional but LAK, which is run without spin, and only where r²SCAN finds no moment. A moment that gains under 0.01 eV is dropped. That form, and up to two within 0.2 eV of it, were then relaxed with their symmetry held in a large cell of 216 sites at the crystal's own lattice, which chose between them. The resistivity is that of a lone defect in the infinite metal, to all orders in the large cell's self-consistent potential (on 4×4×4 k-points), and is averaged over its equivalent sites and orientations. One at.% is one defect for each 100 of the crystal's atoms. PBEsol, RPBE and LAK take the same structure, scaled to their own volume of the crystal. It's the cold, dilute limit, with no phonons, clusters or Kondo effect, and with no spin–orbit coupling unless that is named.", "our tests": "In our r²SCAN tests on about ten symmetric defects in six good metals, a denser mesh or a smearing of 0.04 eV changed the resistivity by at most 2%, and a cell of half the size by at most 4% (or 5% for one very weak scatterer). On 28 impurities' places, about twice as many fresh starts of the same kinds found nothing lower by more than about 0.01 eV, but other kinds of start often did. The functionals' spread is no bound on the error. Where H, B, C, N, O, F, P, S, Cl or Ar stands for a host atom, it was also searched from farther off that site. That found a lower form or pair at about one site in five, as their records say. Other guests had that search only in a few roomy hosts. About 600 of the searched sites also had a wider search in VASP, which led to a still lower form or pair at about 4% of them, so some of the rest probably have one too.", "lab check": "This method passed its lab check on elemental metals. The main method differed from the measured residual resistivities of 67 solutes and vacancies, in 12 elemental metals, by 30% on average, where our limit for passing is 35%. The 6 vacancies were off by a factor of 1.6 on average (5 too high), and the 12 solutes in cobalt by a factor of 1.6 on average (11 too low). The worst was a magnetic solute, too low by a factor of 4.9 in r²SCAN, but within a quarter in three other functionals. The main method differed from 6 less certain values, among them Ru's only two, by a factor of 2.3 on average. We found no measurement for Rh, Ir or a compound.", "host": {"formula": "RuAl", "structure": "CsCl type", "space group": "Pm-3m (221)", "a, b and c in r²SCAN, Å": [2.984, 2.984, 2.984]}, "defects": [{"defect": "Mg on the Ru site", "the added resistivity in the dilute limit, in µΩ·cm per at.%, as a mean over directions": {"r²SCAN": 6.83, "PBEsol": 6.78, "RPBE": 6.88, "LAK": 7.02}, "the methods' range, as % of their mean": 3, "that resistivity from the small cell, in r²SCAN": {"relaxed": 5.95, "with the host's atoms left on their sites": 6.61}, "the relaxed defect, in r²SCAN": {"nearest atoms' distances from it, Å (and those of their sites in the perfect crystal)": ["8 Al at 2.73 (2.58)", "6 Ru at 2.91 (2.98)"], "largest move of a host atom, Å": 0.15, "swelling of the crystal at a fixed number of sites, Å³, from the stress": 5.7, "Bader charge, e": 1.57, "host atoms' median Bader charges, e": {"Ru": -2.11, "Al": 2.12}}, "search": {"starts": 1}}, {"defect": "Mg on the Al site", "the added resistivity in the dilute limit, in µΩ·cm per at.%, as a mean over directions": {"r²SCAN": 0.381, "PBEsol": 0.359, "RPBE": 0.37, "LAK": 0.419}, "the methods' range, as % of their mean": 16, "that resistivity from the small cell, in r²SCAN": {"relaxed": 0.351, "with the host's atoms left on their sites": 0.241}, "the relaxed defect, in r²SCAN": {"nearest atoms' distances from it, Å (and those of their sites in the perfect crystal)": ["8 Ru at 2.63 (2.58)", "6 Al at 2.97 (2.98)"], "largest move of a host atom, Å": 0.05, "swelling of the crystal at a fixed number of sites, Å³, from the stress": 3.0, "Bader charge, e": 1.6, "host atoms' median Bader charges, e": {"Ru": -2.12, "Al": 2.12}}, "search": {"starts": 1}}], "where it sits": {"about": "Each place's energy over the lowest one's, in eV, with any host atom that it replaces returned to the crystal. Vibrations are left out, and this doesn't say how much dissolves. The energies depend on the host's chemical potentials, and are given at the two outer bounds, where one of its own point defects costs nothing. A compound that forms a second phase first can stop an eV or more short of either. A functional is left out if those defects lack it, or if in it they would form by themselves. A place that is lowest at both bounds is lowest at any composition, and otherwise these don't settle it.", "at the bound that is rich in Ru": {"on the Ru site": {"r²SCAN": 0.69, "PBEsol": 1.07, "RPBE": 0.95}, "on the Al site": {"r²SCAN": 0.0, "PBEsol": 0.0, "RPBE": 0.0}}, "at the bound that is rich in Al": {"on the Ru site": {"r²SCAN": 0.0, "PBEsol": 0.0, "RPBE": 0.0}, "on the Al site": {"r²SCAN": 1.21, "PBEsol": 1.21, "RPBE": 1.14}}, "halfway between those": {"on the Ru site": {"r²SCAN": 0.0, "PBEsol": 0.0, "RPBE": 0.0}, "on the Al site": {"r²SCAN": 0.26, "PBEsol": 0.07, "RPBE": 0.1}}}, "series": ["The resistivity of Mg in place of an atom in conductors for wiring", "The resistivity of foreign atoms on the Ru site of RuAl", "The resistivity of foreign atoms on the Al site of RuAl"], "structures, in r²SCAN": {"crystal": {"primitive vectors, Å": [[2.9836, 0.0, 0.0], [0.0, 2.9836, 0.0], [0.0, 0.0, 2.9836]], "atoms, Å": ["Ru 0 0 0", "Al 1.4918 1.4918 1.4918"], "supercell, in primitive vectors": [[3, 3, 3], [-3, 3, -3], [-3, -3, 3]]}, "Mg on the Ru site": {"place in the crystal, Å": [0.0, 0.0, 0.0], "nearest atoms, from there": ["Mg 0 0 0", "Al 1.579 -1.579 -1.579", "Al -1.579 1.579 1.579", "Al 1.579 1.579 1.579", "Al 1.579 1.579 -1.579", "Al 1.579 -1.579 1.579", "Al -1.579 -1.579 -1.579", "Al -1.579 -1.579 1.579", "Al -1.579 1.579 -1.579", "Ru 2.909 0 0", "Ru -2.909 0 0", "Ru 0 0 2.909", "Ru 0 0 -2.909", "Ru 0 2.909 0", "Ru 0 -2.909 0", "Ru 0 2.993 -2.993", "Ru 0 -2.993 2.993", "Ru 0 -2.993 -2.993", "Ru 2.993 2.993 0", "Ru 2.993 -2.993 0", "Ru 2.993 0 2.993", "Ru 2.993 0 -2.993", "Ru -2.993 0 2.993", "Ru -2.993 2.993 0", "Ru 0 2.993 2.993", "Ru -2.993 -2.993 0", "Ru -2.993 0 -2.993"]}, "Mg on the Al site": {"place in the crystal, Å": [1.492, 1.492, 1.492], "nearest atoms, from there": ["Mg 0 0 0", "Ru 1.52 -1.52 -1.52", "Ru 1.52 1.52 -1.52", "Ru 1.52 -1.52 1.52", "Ru -1.52 -1.52 -1.52", "Ru -1.52 -1.52 1.52", "Ru -1.52 1.52 -1.52", "Ru -1.52 1.52 1.52", "Ru 1.52 1.52 1.52", "Al 2.969 0 0", "Al -2.969 0 0", "Al 0 0 2.969", "Al 0 0 -2.969", "Al 0 2.969 0", "Al 0 -2.969 0", "Al 0 2.991 -2.991", "Al 0 -2.991 2.991", "Al 0 -2.991 -2.991", "Al 2.991 2.991 0", "Al 2.991 -2.991 0", "Al 2.991 0 2.991", "Al 2.991 0 -2.991", "Al -2.991 0 2.991", "Al -2.991 2.991 0", "Al 0 2.991 2.991", "Al -2.991 -2.991 0", "Al -2.991 0 -2.991"]}}, "run_times": ["r²SCAN relaxation of the perfect crystal in our DFT code (2 atoms): 7 s on 8 vCPUs (AMD EPYC).", "r²SCAN relaxations from several starts, without symmetry, in our DFT code, 2 runs (64 atoms): 277 to 407 s each on 16 vCPUs (AMD EPYC).", "r²SCAN search for lower electronic states in our DFT code, 2 runs (64 atoms): 165 to 258 s each on 16 vCPUs (AMD EPYC).", "PBEsol stresses of the perfect crystal, for its volume, in our DFT code (2 atoms): 9 s on 8 vCPUs (AMD EPYC).", "PBEsol search for lower electronic states in our DFT code, 2 runs (64 atoms): 58 to 67 s each on 16 vCPUs (AMD EPYC).", "RPBE stresses of the perfect crystal, for its volume, in our DFT code (2 atoms): 11 s on 8 vCPUs (AMD EPYC).", "RPBE search for lower electronic states in our DFT code, 2 runs (64 atoms): 60 to 67 s each on 16 vCPUs (AMD EPYC).", "r²SCAN relaxation in our DFT code, 2 runs (216 atoms): 62 to 69 s each on 16 vCPUs (AMD EPYC).", "r²SCAN residual resistivity in our DFT code, 6 runs (64 to 216 atoms): 24 to 347 s each on 16 vCPUs (AMD EPYC).", "PBEsol residual resistivity in our DFT code, 2 runs (216 atoms): 149 to 261 s each on 16 vCPUs (AMD EPYC).", "RPBE residual resistivity in our DFT code, 2 runs (216 atoms): 217 to 231 s each on 16 vCPUs (AMD EPYC).", "LAK stresses of the perfect crystal, for its volume, in our DFT code (2 atoms): 10 s on 8 vCPUs (AMD EPYC).", "LAK residual resistivity in our DFT code, 2 runs (216 atoms): 208 to 226 s each on 16 vCPUs (AMD EPYC).", "r²SCAN single point on the perfect supercell in our DFT code, 2 runs (64 to 216 atoms): 7 to 30 s each on 16 vCPUs (AMD EPYC).", "PBEsol single point on the perfect supercell in our DFT code (216 atoms): 22 s on 16 vCPUs (AMD EPYC).", "RPBE single point on the perfect supercell in our DFT code (216 atoms): 27 s on 16 vCPUs (AMD EPYC).", "r²SCAN stresses of the perfect crystal, for its volume, in our DFT code (2 atoms): 10 s on 8 vCPUs (AMD EPYC)."]}